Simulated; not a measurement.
{"formula": "C16H7CuN9", "space_group": "P-1", "property": "relaxed structure and formation energy", "method": {"name": "r²SCAN+rVV10", "program": "dft", "known_error": "On molecular and organic crystals with hydrogen in our tests, none with a Hubbard U, it put 14 formation energies 0.1 eV per atom below their measured enthalpies, and made volumes 5% too small, on average. Its competing phases and elements may have used any of our builds. Put on one zero, their energies agreed within 0.13 meV per atom in nine of ten, but about one magnetic run in fifty ended in another state."}, "notes": ["The hull is built from a list of measured and predicted phases of these elements, in the same method. Most of those were relaxed by a learned potential and then loosely by DFT, which in a few left the potential's cell as it was.", "In our tests the cohesive energies of 22 transition metals missed by 0.4 eV per atom on average, and a compound carries its elements' errors in proportion.", "The formation energy leaves out zero-point energy, which matters with so much hydrogen, and in our tests those of compounds rich in N–H bonds lay 0.06 to 0.19 eV per atom below their measured enthalpies.", "An organic compound can lie far above the hull and still keep, since its bonds change only over high barriers.", "The groups are judged by their atoms' distances, and leave out bonds to metals.", "A label such as C1 counts that element's sites, in the structure's order.", "The formation energy is relative to fcc Cu, graphite, N₂ molecules and H₂ molecules.", "Our list of phases has no other structure of this formula, so none was compared.", "Without a U, the gap in r²SCAN+rVV10 of a compound with moments on an open d shell can be several times too narrow.", "r²SCAN+rVV10 can choose the wrong magnetic order, or give one to a crystal that really has none."], "caution": "Some of these results are doubtful; see the notes after them.", "values": {"formation_energy_eV_per_atom": 0.215, "energy_above_hull_meV_per_atom": 340, "cohesive_energy_eV_per_atom": 5.45, "band_gap_eV": 1.01, "gap_is_direct": true, "least_direct_gap_eV": 1.01, "density_g_per_cm3": 1.72, "volume_Å3_per_atom": 11.34, "magnetic_order": "ferromagnetic", "kind_of_order_is_decided_in_this_method": false, "net_moment_μB_per_formula_unit": 1.0, "covalent_groups_of_non_metals_per_formula_unit": {"C4N3": 2, "C8H7N3": 1}, "dimensions_of_bonding": 1, "is_polar": false, "nearest_neighbours_Å": {"N–H": 1.03, "C–H": 1.08, "C–N": 1.16, "C–C": 1.37, "Cu–N": 1.95}, "neighbours": {"Cu": "5 N at 1.95 to 2.14 Å [CuN₅ square pyramid]", "C1, C2, C7, C10, C15 and C16": "1 N at 1.16 Å and 1 C at 1.38 to 1.40 Å (N–C–C 176 to 179°)", "C3, C5 and C12": "1 H at 1.08 Å, 1 N at 1.33 to 1.37 Å and 1 C at 1.37 to 1.39 Å (N–C–C 107 to 122°)", "C4 and C14": "3 C at 1.38 to 1.40 Å", "C6, C11 and C13": "1 H at 1.08 Å and 2 C at 1.39 Å (C–C–C 118 to 120°)", "C8": "1 N at 1.35 Å and 2 C at 1.39 and 1.44 Å", "C9": "2 N at 1.33 and 1.34 Å and 1 C at 1.44 Å", "N1, N3 and N6": "1 C at 1.16 Å and 1 Cu at 1.95 to 2.14 Å (C–N–Cu 165 to 173°)", "N2, N8 and N9": "1 C at 1.16 Å", "N4 and N5": "2 C at 1.33 to 1.36 Å (107 to 120° apart) and 1 Cu at 1.98 to 2.03 Å", "N7": "1 H at 1.03 Å and 2 C at 1.34 and 1.37 Å (C–N–C 108°)", "H1, H2, H3, H4, H5 and H6": "1 C at 1.08 Å", "H7": "1 N at 1.03 Å, facing 1 N at 1.83 Å (N–H···N 172°)"}, "lowest_mixture_of_other_formulas": [{"formula": "C3H6N6", "space_group": "P2_1/c", "share_of_atoms": 0.53, "formation_energy_eV_per_atom": -0.23}, {"formula": "C", "share_of_atoms": 0.379}, {"formula": "N2", "space_group": "P4_2/mnm", "share_of_atoms": 0.061, "formation_energy_eV_per_atom": -0.047, "structure_is_from": "the Materials Project"}, {"formula": "Cu", "share_of_atoms": 0.03}], "energy_above_that_mixture_meV_per_atom": 340}, "structure": {"cell": {"a": 7.355, "b": 10.702, "c": 11.292, "alpha": 116.51, "beta": 87.98, "gamma": 108.43}, "sites": [["Cu", "2i", 0.0677, 0.1561, 0.2631], ["C", "2i", 0.1245, 0.1843, 0.8789], ["C", "2i", 0.1186, 0.4079, 0.881], ["C", "2i", 0.1572, 0.4842, 0.3725], ["C", "2i", 0.183, 0.3376, 0.9418], ["C", "2i", 0.2147, 0.0408, 0.4394], ["C", "2i", 0.239, 0.6318, 0.4661], ["C", "2i", 0.229, 0.815, 0.903], ["C", "2i", 0.2523, 0.4065, 0.5145], ["C", "2i", 0.2547, 0.2751, 0.52], ["C", "2i", 0.3156, 0.4218, 0.0576], ["C", "2i", 0.3303, 0.6655, 0.5873], ["C", "2i", 0.3139, 0.1118, 0.5652], ["C", "2i", 0.3357, 0.5514, 0.6133], ["C", "2i", 0.39, 0.8188, 0.967], ["C", "2i", 0.3852, 0.8136, 0.0892], ["C", "2i", 0.4403, 0.1662, 0.0924], ["N", "2i", 0.0775, 0.0558, 0.8206], ["N", "2i", 0.0663, 0.464, 0.8281], ["N", "2i", 0.1001, 0.811, 0.8435], ["N", "2i", 0.1649, 0.3745, 0.3961], ["N", "2i", 0.1791, 0.1439, 0.4129], ["N", "2i", 0.3021, 0.1536, 0.1452], ["N", "2i", 0.3362, 0.2588, 0.6145], ["N", "2i", 0.384, 0.8109, 0.1909], ["N", "2i", 0.4274, 0.4927, 0.1527], ["H", "2i", 0.0838, 0.454, 0.2775], ["H", "2i", 0.1711, 0.9253, 0.3676], ["H", "2i", 0.2316, 0.717, 0.4412], ["H", "2i", 0.3709, 0.0728, 0.6235], ["H", "2i", 0.3985, 0.7801, 0.6608], ["H", "2i", 0.4048, 0.5721, 0.7064], ["H", "2i", 0.4146, 0.344, 0.7038]], "relaxed_in": "r²SCAN+rVV10", "before_relaxation": {"source": "a measured one from the Crystallography Open Database", "space_group": "P-1", "cell": {"a": 7.489, "b": 11.05, "c": 11.592, "alpha": 116.32, "beta": 90.64, "gamma": 108.26}, "sites": [["Cu", "2i", 0.0731, 0.1479, 0.2574], ["C", "2i", 0.1053, 0.187, 0.8847], ["C", "2i", 0.1121, 0.3993, 0.8713], ["C", "2i", 0.1514, 0.4673, 0.3638], ["C", "2i", 0.1745, 0.3363, 0.9389], ["C", "2i", 0.2262, 0.0477, 0.4415], ["C", "2i", 0.2267, 0.611, 0.4569], ["C", "2i", 0.2402, 0.8269, 0.9018], ["C", "2i", 0.2518, 0.3978, 0.5067], ["C", "2i", 0.2604, 0.272, 0.5141], ["C", "2i", 0.3104, 0.4228, 0.0545], ["C", "2i", 0.3169, 0.6468, 0.5779], ["C", "2i", 0.3217, 0.1212, 0.567], ["C", "2i", 0.3287, 0.5387, 0.6043], ["C", "2i", 0.3993, 0.8243, 0.9626], ["C", "2i", 0.4039, 0.8315, 0.0861], ["C", "2i", 0.4391, 0.1709, 0.0972], ["N", "2i", 0.0454, 0.0634, 0.8365], ["N", "2i", 0.0622, 0.4471, 0.8137], ["N", "2i", 0.1143, 0.8298, 0.848], ["N", "2i", 0.1644, 0.3622, 0.3877], ["N", "2i", 0.1888, 0.1431, 0.4091], ["N", "2i", 0.3092, 0.1666, 0.1487], ["N", "2i", 0.3408, 0.2615, 0.6114], ["N", "2i", 0.4104, 0.8396, 0.1874], ["N", "2i", 0.4217, 0.494, 0.1483], ["H", "2i", 0.094, 0.44, 0.281], ["H", "2i", 0.181, 0.952, 0.383], ["H", "2i", 0.217, 0.685, 0.432], ["H", "2i", 0.363, 0.089, 0.618], ["H", "2i", 0.365, 0.742, 0.642], ["H", "2i", 0.38, 0.557, 0.682], ["H", "2i", 0.405, 0.331, 0.684]]}}, "measured": ["Measured at an unlisted temperature: a = 7.489 Å, b = 11.050 Å, c = 11.592 Å, α = 116.32°, β = 90.64° and γ = 108.26° (Yuste et al., Dalton Transactions, 2008; COD 7003583). The relaxed volume is 6.8% smaller. In the measured cell, the relaxed fractional coordinates put the farthest atom 0.37 Å from its measured place. One C atom's nearest N in the measured crystal lies at 1.14 Å, and in the relaxed one those two lie 1.16 Å apart. Either the calculation or the measurement may be at fault, since published coordinates are often much less sure than the cell."], "notes_on_the_results": {"notes": ["DFT reaches this structure both by itself and after a learned potential has taken the relaxation's first steps. No distortion of lower symmetry was looked for, except any that an order of spins or orbitals brings, so the crystal may be unstable against one.", "The lowest orders that were compared lie within 1 meV per magnetic atom of each other, so in this method the crystal would order only below about 10 K, if at all, unless other pairs of spins couple more strongly.", "Its volume ends 7% smaller than in the measured structure from which it began. The calculation leaves out thermal and zero-point expansion.", "The strongest bonds, judged by their lengths, form chains, and the shortest contact between those is N–H at 1.83 Å. Between atoms other than H it is N–N at 2.86 Å.", "The magnetic order is undecided, since the lowest states are too close to rank with confidence.", "The band gap is direct, at the zone-boundary point k = (0, 0.5, −0.5). Both edges of the gap belong to the minority spin. The conduction bands are as low at the zone-boundary point k = (0.5, 0, −0.5), to within 0.01 eV. Here k is in the reciprocal axes of the conventional cell."]}, "run_times": {"relaxation_and_ground_state": ["The learned potential PET-MAD, first guess at the structure, which DFT may not use (66 atoms): 47 s on 4 vCPUs (AMD EPYC).", "r²SCAN+rVV10 single point, 23 runs: from 10 s (66 atoms, 12 k-points, light settings) to 24 s (132 atoms, 6 k-points, spin-polarised, light settings) on 16 vCPUs (AMD EPYC), summing to 6.5 min.", "r²SCAN+rVV10 relaxation, 5 runs (66 atoms, spin-polarised): from 37 s (36 k-points, 2 steps) to 2.5 min (36 k-points, 13 steps) on 16 vCPUs (AMD EPYC), summing to 7.2 min.", "r²SCAN+rVV10 single point with band energies, 2 runs (66 atoms, 60 k-points, spin-polarised): 62 s (bands at 31 k-points) and 1.9 min (bands at 66 k-points) on 16 vCPUs (AMD EPYC).", "Together these used 4.5 vCPU-hours."]}}